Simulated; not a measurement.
{"formula": "MgTcF6", "space_group": "P-31c", "property": "magnetic ordering temperature, exchange couplings and magnons", "method": {"name": "r²SCAN fit to collinear orders' energies, with a classical Monte Carlo", "program": "The DFT code and UppASD 6.0.2", "known_error": "On insulators in our tests, it came within a quarter of the measured ordering temperature for 8 of 17, and was mostly too high."}, "notes": ["These values belong to the calculated collinear order, which may well not be the real one, and another order would have others.", "The couplings are from the energies of collinear orders, with the relaxed crystal held. 11 runs were made, in cells of up to 32 atoms. The k-meshes have 24 to 75 points.", "The magnons are from linear spin-wave theory without anisotropy.", "The Curie–Weiss temperature is much rougher than an ordering temperature, and can have the wrong sign where couplings compete.", "A coupling's neighbours are the number of such pairs that an atom of its first site has, on average.", "With the same couplings, quantum spins S would have mean-field and Curie–Weiss temperatures (S + 1)/S times as large as these classical ones.", "The remaining notes are on the crystal's structure and ground state.", "r²SCAN can choose the wrong magnetic order, or give one to a crystal that really has none."], "caution": "The crystal's structure or ground state is in some doubt; see the notes after the results.", "structure": {"cell": {"a": 4.969, "c": 9.29}, "sites": [["Mg", "2c", "1/3", "2/3", 0.25], ["Tc", "2b", 0, 0, 0], ["F", "12i", 0.0294, 0.3307, 0.1222]], "relaxed_in": "r²SCAN", "starting_structure": "a calculated one from the Alexandria database"}, "values": {"neel_temperature_K": 2.2, "mean_field_temperature_K": 4.4, "curie_weiss_temperature_K": -3.3, "model_keeps_the_order": true, "magnon_bandwidth_meV": 0.8, "fastest_magnon_speed_km_per_s": 0.46, "slowest_magnon_speed_km_per_s": 0.15, "mean_spins_with_what_they_induce_μB": {"Tc": 3.0}, "chief_couplings": [{"pair": "Tc–Tc", "distance_Å": 4.65, "neighbours": 2, "spins": "opposed", "J_meV": -0.47}, {"pair": "Tc–Tc", "distance_Å": 4.97, "neighbours": 6, "spins": "parallel", "J_meV": 0.02}, {"pair": "Tc–Tc", "distance_Å": 6.8, "neighbours": 6, "spins": "opposed", "J_meV": -0.01}, {"pair": "Tc–Tc", "distance_Å": 9.29, "neighbours": 2, "spins": "parallel", "J_meV": 0.0}]}, "ground_state": {"method": "r²SCAN", "program": "dft", "energy_above_hull_meV_per_atom": 10, "magnetic_order": "antiferromagnetic"}, "notes_on_the_results": {"notes": ["They are fitted to E = −Σ J e·e over pairs of unit vectors, so a positive J favours parallel spins. There are 4 couplings, out to 9.3 Å, which take in those of longer bonds. The fit has no separate term for 2 bonds within that reach, the shortest at 6.80 Å, so their couplings are either missing or taken in by others. The fit misses the energies by 0.00 meV per spin, where those energies span 1.0 meV per spin.", "All of one atom's couplings add up to: Tc +1.13 meV. In such a sum each counts as positive where it favours this order. In the model, parallel spins lie 0.99 meV per spin above this order, with the structure held.", "In the model this order is stable against every small turn, so no spiral, canting or other order lies lower.", "The remaining notes are on the crystal's structure and ground state.", "The crystal lies 10 meV per atom above another structure of this formula, one built by analogy with a form of MgMnF₆, in space group R-3.", "Without a U, the gap in r²SCAN of a compound with moments on an open d shell can be several times too narrow."]}, "run_times": {"this_property": ["r²SCAN single point, 2 runs (16 atoms, 75 k-points, spin-polarised): 14 s each on 4 vCPUs (Intel Xeon).", "r²SCAN single point, 9 runs (32 atoms, spin-polarised): from 7 s (48 k-points) to 31 s (24 k-points) on 16 vCPUs (Intel Xeon), summing to 2.3 min.", "UppASD, classical Heisenberg Monte Carlo temperature scan with the model's ground state and spin waves (2 spins and 16 couplings per cell, supercells of some thousands of spins): 23 s on 16 vCPUs (AMD EPYC).", "Together these used 45 vCPU-minutes."]}}